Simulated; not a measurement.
{"formula": "Na2TeCl5", "space_group": "Cmcm", "property": "optical response and colour of a metal", "method": {"name": "r²SCAN+rVV10", "program": "dft", "known_error": "In our tests on 21 metals, its reflectance near 633 nm missed the measured one by 4 percentage points in the median, but by 19 to 28 in copper, TiN and AuAl₂, and in an earlier test by 38 in VN."}, "notes": ["The spectrum is that of independent particles, without local fields or spin–orbit coupling. The free electrons' damping isn't calculated, but taken as 0.1 eV. The transitions between bands are smeared by 0.1 eV, and their lifetimes, which would smooth peaks and dips, are left out.", "A reflectance is a flat surface's at normal incidence, and the colour is that of its mirror reflection in daylight. They and ε are means over polarisations. The film is free-standing and has that mean ε, and the sunlight is AM1.5G. The sphere is far smaller than the wavelength, and a value for a range is a mean over photon energy. The dip is the lowest clear local minimum from 390 to 750 nm, and its place is only rough.", "The lowest plasmon is taken as the first energy at which ε₁ rises through zero with an ε₂ under 2, or under 5 if that zero is sharp. The strongest peak of energy loss can lie far higher."], "caution": "Some of these results are doubtful; see the notes after them.", "values": {"unscreened_plasma_energy_of_free_electrons_eV": 2.64, "least_unscreened_plasma_energy_over_polarisations_eV": 0.07, "polarisation_of_plasmon_and_onset": "along a", "lowest_plasmon_eV": 2.79, "interband_onset_eV": 8.6, "width_of_clear_window_above_plasmon_eV": 5.81, "reflectance_percent": {"450 nm": 28, "550 nm": 38, "633 nm": 39, "650 nm": 39}, "permittivity_at_633_nm": {"ε1": 2.0, "ε2": 0.16}, "dip_in_reflectance": {"wavelength_nm": 400, "reflectance_percent": 12}, "interband_ε2": {"0.5 eV": 0.0, "0.75 eV": 0.0, "1 eV": 0.01, "1.25 eV": 0.05, "1.5 eV": 0.07, "2 eV": 0.07, "3 eV": 0.03, "5 eV": 3.5}, "colour_CIELAB": {"L*": 68, "a*": -5, "b*": 15, "C*": 16}, "sunlight_absorbed_by_an_opaque_piece_percent": 64, "daylight_through_a_10_nm_film_percent": 98, "width_of_hyperbolic_range_eV": 2.43, "absorption_of_a_small_sphere_in_water_um2_per_um3": {"400 to 700 nm": 19, "700 to 1350 nm": 5.8}, "mean_interband_ε2_from_800_to_2500_nm": 0.03}, "structure": {"cell": {"a": 5.783, "b": 12.518, "c": 12.708}, "sites": [["Na", "8f", 0, 0.1675, 0.0711], ["Te", "4c", 0, 0.8019, 0.25], ["Cl", "4c", 0, 0.2894, 0.25], ["Cl", "8f", 0, 0.0536, 0.6162], ["Cl", "8f", 0, 0.3301, 0.5843]], "relaxed_in": "r²SCAN+rVV10", "starting_structure": "a guess, made by putting other elements into a known structure and scaling its cell"}, "ground_state": {"method": "r²SCAN+rVV10", "program": "dft", "energy_above_hull_meV_per_atom": 101, "magnetic_order": "none"}, "notes_on_the_results": {"notes": ["The free electrons' plasma energy is 2.64 eV (4.6 along a, 0.1 along b and 0.1 along c). The plasmon is given for light polarised along a, where the crystal conducts best. With the transitions between bands, the lowest plasmon lies at 2.79 eV, where that polarisation's ε₁ rises through zero and ε₂, with the free electrons' part, is 0.11. By axis, the lowest plasmons are: 2.79 eV along a, 6.49 eV along b and 6.03 eV along c.", "Up to 8 eV, the mean ε₂ of the transitions between bands has local peaks of 5.0 at 4.2 eV and 3.8 at 5.1 eV. For light polarised along a, the ε₂ of the transitions between bands first reaches 1 at 8.60 eV. It stays under 1 from the plasmon up to 8.60 eV, which is a clear window of 5.81 eV.", "At 633 nm, by axis, ε is −2.9 + 0.31i along a, 4.3 + 0.08i along b and 4.7 + 0.10i along c. Depending on the polarisation, it reflects 91% along a, 12% along b and 14% along c, a contrast of 79 points.", "Between 0.5 and 5 eV, a small sphere of it in water absorbs with its most prominent peak at 1.85 eV, where its cross-section for each volume is 179 μm² per μm³ and ε is −3.5 + 0.37i for the polarisation that absorbs most. The sphere's plasmon needs ε₁ near −3.5 and a small ε₂.", "From 0.3 eV, the lowest energy that is looked at, to 2.73 eV the crystal is hyperbolic: ε₁ is negative for one polarisation and positive for another, and in both larger in size than ε₂. The loss matters least at 1.56 eV, where ε is −6.0 + 0.59i along a, 4.1 + 0.08i along b and 4.5 + 0.09i along c. Its upper end is set by the negative ε₁, and just beyond it ε is −0.11 + 0.11i along a.", "Its free electrons move almost only along one direction. Such a metal often opens a gap by a Peierls distortion, which needs a larger cell or less symmetry than the relaxation allows.", "The remaining notes are on the crystal's structure and ground state.", "The crystal's relaxation moved far from the starting structure.", "In our runs, under 1% of the halogen-rich crystals that began from a measured structure were metals without moments. So the real crystal may distort, split its valences or take moments, and have a gap, though HSE06 seldom opened one in such a metal's own structure."]}, "run_times": {"this_property": ["r²SCAN+rVV10 single point with independent-particle optics (16 atoms, 144 k-points, 195 bands, k·p interpolation between the k-points): 77 s on 16 vCPUs (Intel Xeon)."]}}